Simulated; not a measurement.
{"formula": "Cs3Ir2O6", "space_group": "R-3", "property": "Mössbauer parameters", "of": {"nucleus": "193Ir"}, "method": {"name": "r²SCAN", "program": "dft", "known_error": "These runs use the DFT code's usual PAW data, as the ground state did."}, "notes": ["The hyperfine field rests on the calculated magnetic order, leaves out its orbital and dipolar parts, which can be as large, and isn't given as a value. It has hardly been tested at this nucleus, and may be several times off.", "Spin–orbit coupling is left out, which can move the gradients at and beside Ir. In our tests it moved some heavy elements' by next to nothing, and Bi's in Bi₂Se₃ by over half.", "The gradients are those of the magnetic state, whose order, uneven filling of the orbitals or slight distortion can give a site a gradient or an asymmetry that the structure's symmetry forbids.", "The gradient at Ir depends on how its open d shell is filled, which spin–orbit coupling, left out here, can change. In our tests on four salts of Fe with nearly degenerate d orbitals, the splittings were mostly 1.6 to 3 times too large.", "A range runs over a site's atoms, which the magnetic state makes differ.", "The remaining notes are on the crystal's structure and ground state.", "The magnetic orders were compared without spin–orbit coupling, which is strong on Ir, and can change which is lowest.", "r²SCAN can choose the wrong magnetic order, or give one to a crystal that really has none."], "caution": "The crystal's structure or ground state is in some doubt; see the notes after the results.", "structure": {"cell": {"a": 11.847, "c": 10.776}, "sites": [["Cs", "18f", 0.0272, 0.3973, 0.3328], ["Ir", "3a", 0, 0, 0], ["Ir", "3b", 0, 0, 0.5], ["Ir", "6c", 0, 0, 0.2502], ["O", "18f", 0.0192, 0.1345, 0.3767], ["O", "18f", 0.0268, 0.1363, 0.8747]], "relaxed_in": "r²SCAN", "starting_structure": "a guess, made by putting other elements into another crystal's structure, and relaxing or resizing it with learned potentials"}, "values": {"sites": {"Ir1": {"isomer_shift_mm_per_s": -0.37, "quadrupole_splitting_mm_per_s": -0.2, "Vzz_1e21_V_per_m2": -1.27, "asymmetry": 0, "Vzz_axis": "along c", "contact_hyperfine_field_T": null}, "Ir2": {"isomer_shift_mm_per_s": -0.3, "quadrupole_splitting_mm_per_s": 0.0, "Vzz_1e21_V_per_m2": 0.008, "asymmetry": 0, "Vzz_axis": "along c", "contact_hyperfine_field_T": null}, "Ir3": {"isomer_shift_mm_per_s": {"from": -0.52, "to": -0.49}, "quadrupole_splitting_mm_per_s": {"from": 0.15, "to": 0.23}, "Vzz_1e21_V_per_m2": {"from": 0.96, "to": 1.5}, "asymmetry": 0, "Vzz_axis": "along c", "contact_hyperfine_field_T": null}}, "mean_isomer_shift_mm_per_s": -0.42}, "ground_state": {"method": "r²SCAN", "program": "dft", "energy_above_hull_meV_per_atom": 0, "magnetic_order": "ferrimagnetic"}, "notes_on_the_results": {"notes": ["The parameters are for atoms at rest. Velocities are for the γ ray of 73 keV. The splitting has the sign of eQVzz, for the ground level's tabulated quadrupole moment Q of +751 mb (Stone, IAEA, INDC(NDS)-0833, 2021). A site's number counts its element's sites in the structure's order.", "At Ir1 the calculation gives a contact hyperfine field of size 51.5 T.", "At Ir2 the calculation gives a contact hyperfine field of size 51.4 T.", "At Ir3 the calculation gives a contact hyperfine field of size 44.2 T.", "By Löwdin's projections in the DFT code, Ir1's d orbitals hold 6.92 electrons, and dxy + dx²−y² − (dxz + dyz)/2 − dz² is +0.23, with z along the axis of Vzz; Ir2's d orbitals hold 6.90 electrons, and dxy + dx²−y² − (dxz + dyz)/2 − dz² is +0.22, with z along the axis of Vzz; Ir3's d orbitals hold 6.96 electrons, and dxy + dx²−y² − (dxz + dyz)/2 − dz² is +0.26, with z along the axis of Vzz. These counts move charge from anions to cations, so they compare only between sites with like neighbours, and to about 0.03 electron. A positive imbalance makes Vzz more positive, but uneven p orbitals, which aren't counted, often outweigh it.", "The isomer shift is against Ir metal, from the density at the nucleus by a straight line that is fitted to the measured shifts of 7 sites. So few sites make the known error itself unsure, and five of them are complex ions, which we calculated in salts of our own choice.", "The remaining notes are on the crystal's structure and ground state.", "Its opposed Ir moments are equal, as in an antiferromagnet, and it counts as ferrimagnetic only because no symmetry relates their sites.", "In its magnetic order, a distortion shifts atoms by up to 0.03 Å, which is averaged out in the structure that is given.", "Without a U, the gap in r²SCAN of a compound with moments on an open d shell can be several times too narrow.", "We don't give the band gap with spin–orbit coupling, which is in doubt."]}, "run_times": {"this_property": ["r²SCAN single point with electric field gradients (22 atoms, 100 k-points, spin-polarised): 3.6 min on 4 vCPUs (Intel Xeon).", "r²SCAN single point (22 atoms, 100 k-points, spin-polarised): 69 s on 16 vCPUs (Intel Xeon).", "Together these used 33 vCPU-minutes."]}}